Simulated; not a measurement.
{"formula": "TlIF6", "space_group": "R-3m", "property": "orbital make-up of the electronic states", "method": {"name": "r²SCAN, with Löwdin's projections of the states", "program": "our DFT code", "known_error": "In our tests on 61 crystals, our DFT code and VASP agreed within 0.05 eV on a centre and 1 point on a share nine times in ten, but another choice of orbitals often changes a share by 10 to 60% of itself, and typically moves a centre by 0.1 eV, or by 0.3 for an early metal's d and 0.7 for a metal's p."}, "notes": ["Our DFT code projects the states on free atoms' orbitals, made orthogonal by Löwdin's method, and our own script averages over energy, so counts and shares are approximate.", "A shell's centre is the mean energy of the middle 80% of its filled states, over all its element's atoms, and its marks are the means around their 10% and 90% points. Its count includes its share of the bonds, so a formally empty shell has one too.", "What a shell has below the lowest energy that is counted, as in the 2s bands of N, O and F, is left out, so its count can be short.", "Energies are from the valence-band top, and states are counted down to −12 eV, or −17 for Tl 6s. A shell may have gaps between its marks, so its centre is a mean and needn't be a level. Weight in a distant band can pull a mark far out, and the centre too.", "The shares of the highest filled and the lowest empty state are means over any states that are degenerate with them. Those within 0.3 eV can differ, since a flatter band nearby can outweigh that state.", "The rest of the states lies in shells that aren't named, such as most elements' outer s, or in no orbital, as between the atoms.", "These states are calculated without spin–orbit coupling, which would split I 5p and Tl 6p.", "The remaining notes are on the crystal's structure and ground state.", "The gap of a halide in r²SCAN is typically 25 to 35% too narrow, by our tests.", "With spin–orbit coupling a gap in r²SCAN is usually too narrow, so it needn't be nearer the real one than the gap without."], "values": {"filled_shells": {"Tl 6s": {"electrons_per_atom": 2.0, "centre_eV": -2.18, "lower_mark_eV": -4.8, "upper_mark_eV": -1.2}, "Tl 6p": {"electrons_per_atom": 0.3, "centre_eV": -3.9, "lower_mark_eV": -5.8, "upper_mark_eV": -1.3}, "I 5p": {"electrons_per_atom": 1.7, "centre_eV": -7.08, "lower_mark_eV": -7.3, "upper_mark_eV": -6.7}, "F 2p": {"electrons_per_atom": 5.5, "centre_eV": -3.81, "lower_mark_eV": -6.2, "upper_mark_eV": -2.4}}, "shares_within_0.3_eV_of_the_valence_band_top_percent": {"F 2p": 66, "Tl 6s": 13, "Tl 6p": 1, "the rest": 21}, "shares_within_0.3_eV_of_the_conduction_band_bottom_percent": {"I 5p": 51, "F 2p": 28, "Tl 6p": 13, "the rest": 9}, "shares_of_the_highest_filled_state_percent": {"F 2p": 61, "Tl 6s": 19, "the rest": 20}, "shares_of_the_lowest_empty_state_percent": {"I 5p": 48, "F 2p": 26, "Tl 6p": 17, "the rest": 10}}, "structure": {"cell": {"a": 7.87, "c": 7.913}, "sites": [["Tl", "3a", 0, 0, 0], ["I", "3b", 0, 0, 0.5], ["F", "18h", 0.1175, 0.8825, 0.6509]], "relaxed_in": "r²SCAN", "starting_structure": "a calculated one, made by putting other elements into a structure from the Materials Project or the Crystallography Open Database and relaxing it with the learned potential PET-OMat"}, "ground_state": {"method": "r²SCAN", "program": "our DFT code", "energy_above_hull_meV_per_atom": 61, "magnetic_order": "none"}, "run_times": {"this_property": ["Our DFT code, r²SCAN single point with density of states (8 atoms, 5×5×5 k-mesh, 11×11×11 k-mesh for the density of states): 13 s on 16 vCPUs (Intel Xeon)."]}}